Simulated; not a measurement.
{"formula": "Ca4PdGe3", "space_group": "Pmm2", "property": "optical response and colour of a metal", "method": {"name": "r²SCAN", "program": "dft", "known_error": "In our tests on 21 metals, its reflectance near 633 nm missed the measured one by 4 percentage points in the median, but by 19 to 28 in copper, TiN and AuAl₂, and in an earlier test by 38 in VN."}, "notes": ["The spectrum is that of independent particles, without local fields or spin–orbit coupling. The free electrons' damping isn't calculated, but taken as 0.1 eV. The transitions between bands are smeared by 0.1 eV, and their lifetimes, which would smooth peaks and dips, are left out.", "A reflectance is a flat surface's at normal incidence, and the colour is that of its mirror reflection in daylight. They and ε are means over polarisations. The film is free-standing and has that mean ε, and the sunlight is AM1.5G. The sphere is far smaller than the wavelength, and a value for a range is a mean over photon energy. The dip is the lowest clear local minimum from 390 to 750 nm, and its place is only rough.", "The lowest plasmon is taken as the first energy at which ε₁ rises through zero with an ε₂ under 2, or under 5 if that zero is sharp. The strongest peak of energy loss can lie far higher. Over 8 eV ε₁ often grazes zero, so the plasmon can be many eV wide, and another zero could have counted. Its energy hasn't been tested against measurement."], "structure": {"cell": {"a": 4.091, "b": 4.528, "c": 10.722}, "sites": [["Ca", "1a", 0, 0, 0], ["Ca", "1b", 0, 0.5, 0.4945], ["Ca", "1c", 0.5, 0, 0.7176], ["Ca", "1d", 0.5, 0.5, 0.2208], ["Pd", "1a", 0, 0, 0.2938], ["Ge", "1b", 0, 0.5, 0.7812], ["Ge", "1c", 0.5, 0, 0.4236], ["Ge", "1d", 0.5, 0.5, 0.9311]], "relaxed_in": "r²SCAN", "starting_structure": "a calculated one from the Alexandria database"}, "values": {"unscreened_plasma_energy_of_free_electrons_eV": 3.07, "least_unscreened_plasma_energy_over_polarisations_eV": 1.68, "polarisation_of_plasmon_and_onset": "along a", "lowest_plasmon_eV": 12.42, "interband_onset_eV": null, "reflectance_percent": {"450 nm": 45, "550 nm": 47, "633 nm": 42, "650 nm": 42}, "permittivity_at_633_nm": {"ε1": 7.4, "ε2": 13}, "dip_in_reflectance": {"wavelength_nm": 410, "reflectance_percent": 38}, "interband_ε2": {"0.5 eV": 14, "0.75 eV": 18, "1 eV": 14, "1.25 eV": 13, "1.5 eV": 9.4, "2 eV": 13, "3 eV": 8.7, "5 eV": 5.9}, "colour_CIELAB": {"L*": 74, "a*": -5, "b*": 2, "C*": 5}, "sunlight_absorbed_by_an_opaque_piece_percent": 55, "daylight_through_a_10_nm_film_percent": 30, "width_of_hyperbolic_range_eV": 0.15, "absorption_of_a_small_sphere_in_water_um2_per_um3": {"400 to 700 nm": 17, "700 to 1350 nm": 7.4}, "mean_interband_ε2_from_800_to_2500_nm": 14}, "ground_state": {"method": "r²SCAN", "program": "dft", "energy_above_hull_meV_per_atom": 66, "magnetic_order": "none"}, "notes_on_the_results": {"notes": ["The free electrons' plasma energy is 3.07 eV (4.4 along a, 2.5 along b and 1.7 along c). The plasmon is given for light polarised along a, where the crystal conducts best. That polarisation's ε₁ first rises through zero at 1.58 eV, but with an ε₂ of 11 that is too damped to count as a plasmon. The lowest zero that is sharp, or has little loss, is the plasmon at 12.42 eV.", "Up to 8 eV, the mean ε₂ of the transitions between bands has local peaks of 20 at 0.8 eV and 16 at 2.2 eV. For light polarised along a, the ε₂ of the transitions between bands is already over 1 at 0.3 eV, the lowest energy that is looked at, so no onset is given. A clear window, in which it stays under 1 just above the plasmon, is looked for only where the plasmon lies under 5 eV.", "At 633 nm, by axis, ε is 2.3 + 17i along a, 11 + 7.4i along b and 8.7 + 15i along c. Depending on the polarisation, it reflects 49% along a, 34% along b and 44% along c, a contrast of 14 points by the unrounded values.", "Between 0.5 and 5 eV, a small sphere of it in water absorbs with its most prominent peak at 1.52 eV, where its cross-section for each volume is 9.7 μm² per μm³ and ε is −2.6 + 11i for the polarisation that absorbs most. By 5 eV that cross-section has risen further, to 81. The sphere's plasmon needs ε₁ near −3.5 and a small ε₂.", "From 0.48 eV to 0.63 eV the crystal is hyperbolic: ε₁ is negative for one polarisation and positive for another, and in both larger in size than ε₂. The loss matters least at 0.58 eV, where ε is −36 + 28i along a, −14 + 13i along b and 19 + 14i along c. Its lower end is set by the positive ε₁, and just beyond it ε is 14 + 14i along c. Its upper end is set by the negative ε₁, and just beyond it ε is −10 + 10i along b."]}, "run_times": {"this_property": ["r²SCAN single point with independent-particle optics (8 atoms, 288 k-points, 144-point k-mesh for the optics, 133 bands, k·p interpolation between the k-points): 2.0 min on 4 vCPUs (AMD EPYC)."]}}